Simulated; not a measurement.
{"what": "The passage of one Mo atom through monolayer 1T-ZrS₂ with no defect.", "series": ["Metals through monolayer 1T-ZrS₂ with no defect (the metal changes)", "Mo through openings in monolayer 1T-ZrS₂ (the opening changes)", "Mo through sheets with no defect (the sheet changes)"], "method": "Plane-wave PAW DFT in our DFT code, with a smooth cutoff about 450 eV, Gaussian smearing of 0.01 eV, a dipole correction and a search for lower electronic states at each minimum and top. Structures, and every value that names no other method, are from r²SCAN+rVV10 on Γ alone, at its own lattice constant. The values of HSE06+rVV10, rev-vdW-DF2, RPBE are single points at those structures, and not their own minima or saddles. HSE06's rVV10 has our DFT code's own fitted damping. RPBE has no dispersion. VASP 6.6.1 repeated r²SCAN+rVV10's single points with its own PAW datasets, at 600 eV. Each value under energies includes the change that r²SCAN+rVV10 gave on a Γ-centred 3×3 k-mesh. The periodic cell is neutral, with one guest, and the sheet free-standing, with no substrate, metal film or field. Energies are static, with no zero-point or thermal terms, and with collinear spin and no spin–orbit coupling.", "search": "The learned potential PET-MAD-S 1.6 proposed the structures: it dropped the atom on up to ten spots of each face (or of one, where they're alike) and put it at 16 random places in the sheet, all within 2.4 Å of the cell's middle, and relaxed 14 ways through, of which 3 had their minima relaxed in DFT. The minima and tops given here were then relaxed in r²SCAN+rVV10, with every atom free and the cell fixed, the tops by a climbing elastic band. The atom was also dropped on any of the usual sites that those lacked in r²SCAN+rVV10 itself. The path is the lowest over all those hops, which may be joined through copies by symmetry. Hops that looked far lower than the highest weren't climbed. No path was tried on which the atom stays behind in place of one of the sheet's, so a lower route may exist.", "lab_check": "The barriers are unchecked, as we found no measured one for a metal's passage through a known opening. Against related measurements, mostly on supported sheets or bulk crystals, r²SCAN+rVV10 missed two of our marks. Taking a top under the free atom's energy plus 0.3 eV as passable, it gave 4 of 5 reported outcomes (3 of them inferred with DFT's help), but not the only one that was blocked, Au at bilayer silica. For K on graphene it gave a binding 46% (0.46 eV) stronger, and a height just over 7% lower, than those on graphite, against marks of 25% and 7%. It met our marks on 6 bond lengths in graphene's holes (1.2% off on average; 4 are EXAFS fits of N-doped carbon powders) and on adatoms' sites and magnetism (5 of 6 right, but not Co's site).", "known_errors": "The search can miss a lower path or minimum. A second one, with other random starts and twice the effort, moved 5 of 58 random cases' barriers by over 0.1 eV: one down by 0.4 eV (53%), and four up by 8 to 14%. Another learned potential led DFT to a barrier over 0.1 eV lower in 2 of 27 (by 4 to 5%), and to such a deeper minimum in 1 of 28 (by 7% of its binding). Cells about twice as large moved 10 barriers by 0.05 eV on average (1.5% of their mean, but 45% of the smallest), and their binding energies by up to 7%, though the cases that depend most on the k-mesh weren't among them. In 4 cases VASP, on the same structures, differed by up to 0.02 eV in the barrier (at most 8%) and up to 0.13 eV in the binding energy (29% of that one).", "definitions": "A minimum counts if the guest has pulled none of the sheet's atoms from its place, or else only where no other was found. A landing is the lowest such one that an atom dropped from that side relaxed into, which can lie within the sheet, or at which the proposed paths stopped at over 1.9 Å from the middle on that side, if the way from there has the same top. A barrier is the path's top over that landing, so it leaves out the energy to get away again afterwards. The binding energy is the free atom's and the empty sheet's, less that of the deepest minimum that counts, which needn't lie on the path. A height is over the sheet's middle plane, as that lies about the atom. The solid metal is bcc Mo.", "doubts": ["Some of these results are doubtful; see the notes after them."], "empty_sheet": {"cell": "Zr16S32", "unstrained_lattice_constant_A": 3.678, "faces_are_alike": true, "widest_straight_channel_radius_to_the_nuclei_A": 1.21, "cell_moment_muB": {"r²SCAN+rVV10": 0.0, "HSE06+rVV10": 0.0, "rev-vdW-DF2": 0.0, "RPBE": 0.0, "r²SCAN+rVV10 in VASP": 0.0}, "highest_filled_and_lowest_empty_level_from_the_upper_vacuum_eV": {"r²SCAN+rVV10": [-6.78, -5.27], "HSE06+rVV10": [-7.12, -5.12]}}, "free_atom_moment_muB": {"r²SCAN+rVV10": 6.0, "HSE06+rVV10": 6.0, "rev-vdW-DF2": 6.0, "RPBE": 6.0, "r²SCAN+rVV10 in VASP": 6.0}, "energies": {"barrier_from_above_eV": {"r²SCAN+rVV10": 2.63, "HSE06+rVV10": 2.67, "rev-vdW-DF2": 2.36, "RPBE": 2.36, "r²SCAN+rVV10 in VASP": 2.65}, "binding_energy_eV": {"r²SCAN+rVV10": 3.56, "HSE06+rVV10": 3.51, "rev-vdW-DF2": 4.62, "RPBE": 3.62, "r²SCAN+rVV10 in VASP": 3.54}, "top_over_the_free_atom_eV": {"r²SCAN+rVV10": -0.93, "HSE06+rVV10": -0.84, "rev-vdW-DF2": -2.26, "RPBE": -1.26, "r²SCAN+rVV10 in VASP": -0.89}, "deepest_minimum_over_the_solid_metal_eV": {"r²SCAN+rVV10": 2.43}, "top_over_the_solid_metal_eV": {"r²SCAN+rVV10": 5.06}}, "agreement": {"barrier_from_above": "The 4 functionals span 0.31 eV (12% of r²SCAN+rVV10's value), and agree on the sign.", "binding_energy": "The 4 functionals span 1.11 eV (31% of r²SCAN+rVV10's value), and agree on the sign.", "top_over_the_free_atom": "The 4 functionals span 1.42 eV (153% of r²SCAN+rVV10's value), and agree on the sign."}, "rates": {"about": "log₁₀ of the passages a second of an atom at the upper landing, by Arrhenius's law with an assumed, and not calculated, attempt frequency of 10¹³ per second. It leaves out getting away on the far side, and the atom's leaving by easier ways.", "at_100_C": {"r²SCAN+rVV10": -22.5, "HSE06+rVV10": -23.1, "rev-vdW-DF2": -18.9, "RPBE": -18.9, "spread_in_decades": 4.2}, "at_400_C": {"r²SCAN+rVV10": -6.7, "HSE06+rVV10": -7.0, "rev-vdW-DF2": -4.7, "RPBE": -4.7, "spread_in_decades": 2.3}}, "landing_from_above": {"height_A": 2.19, "nearest_neighbours_A": {"S": [2.31, 2.31, 2.31], "Zr": [2.95, 2.95, 2.95]}, "guest_hirshfeld_moment_muB": 0.0, "guest_bader_charge_e": 0.75, "largest_move_of_a_sheet_atom_A": 0.13, "cell_moment_muB": {"r²SCAN+rVV10": 0.0, "HSE06+rVV10": 0.0, "rev-vdW-DF2": 0.0, "RPBE": 0.0, "r²SCAN+rVV10 in VASP": 0.0}, "highest_filled_and_lowest_empty_level_from_the_upper_vacuum_eV": {"r²SCAN+rVV10": [-5.91, -4.75], "HSE06+rVV10": [-6.2, -4.57]}}, "top_of_the_path": {"height_A": 0.24, "nearest_neighbours_A": {"S": [2.37, 2.43, 2.44, 2.67], "Zr": [2.55, 2.62, 3.02, 3.07]}, "guest_hirshfeld_moment_muB": 0.1, "guest_bader_charge_e": 0.56, "sheet_bonds_opened": ["S–Zr from 2.57 to 4.17 Å", "S–Zr from 2.57 to 4.28 Å"], "largest_move_of_a_sheet_atom_A": 1.25, "cell_moment_muB": {"r²SCAN+rVV10": 0.0, "HSE06+rVV10": 0.0, "rev-vdW-DF2": 0.0, "RPBE": 0.0, "r²SCAN+rVV10 in VASP": 0.0}, "highest_filled_and_lowest_empty_level_from_the_upper_vacuum_eV": {"r²SCAN+rVV10": [-5.75, -5.28], "HSE06+rVV10": [-6.01, -5.1]}, "energy_of_bending_the_sheet_alone_eV": 4.11}, "path": {"about": "From above to below, in r²SCAN+rVV10, without the finer mesh. Energies count from the landing from above, and the images' include the smearing's entropy.", "steps": [{"minimum_eV": 0.0, "height_A": 2.19, "nearest_neighbours_A": {"S": [2.31, 2.31, 2.31], "Zr": [2.95, 2.95, 2.95]}}, {"hop": "not climbed, as it looked far lower than the highest"}, {"minimum_eV": 0.65, "height_A": 1.3, "nearest_neighbours_A": {"S": [2.33, 2.33, 2.33, 2.52], "Zr": [2.86, 2.87, 2.87]}}, {"hop": "not climbed, as it looked far lower than the highest"}, {"minimum_eV": 0.44, "height_A": 1.12, "nearest_neighbours_A": {"S": [2.39, 2.39, 2.48, 2.56], "Zr": [2.68, 2.95, 2.95]}}, {"hop": "a copy of another by symmetry", "top_eV": 2.56, "images_height_A": [1.12, 1.1, 0.61, 0.57, 0.24, 0.09, -0.0], "images_eV": [0.44, 0.66, 1.54, 2.26, 2.56, 2.53, 2.33], "images_cell_moment_muB": [0.0, 0.0, 0.0, 0.0, 0.0, 0.0, 0.0]}, {"minimum_eV": 2.33, "height_A": -0.0, "nearest_neighbours_A": {"S": [2.53, 2.53, 2.6, 2.6], "Zr": [2.62, 2.62, 3.12, 3.12]}}, {"hop": "a copy of another by symmetry", "top_eV": 2.47, "images_height_A": [-0.0, 0.01, 0.12, -0.1, 0.0, -0.0], "images_eV": [2.33, 2.48, 2.42, 2.44, 2.48, 2.33], "images_cell_moment_muB": [0, 0, 0, 0, 0, 0], "its_dips_relaxed": [{"minimum_eV": 2.36, "height_A": 0.1, "nearest_neighbours_A": {"S": [2.44, 2.48, 2.5, 2.57], "Zr": [2.65, 2.66, 2.97, 3.13]}}]}, {"minimum_eV": 2.33, "height_A": 0.0, "nearest_neighbours_A": {"S": [2.53, 2.53, 2.6, 2.6], "Zr": [2.61, 2.62, 3.12, 3.12]}}, {"hop": "climbed", "top_eV": 2.47, "images_height_A": [0.0, -0.0, 0.1, -0.12, -0.01, 0.0], "images_eV": [2.33, 2.48, 2.44, 2.42, 2.48, 2.33], "images_cell_moment_muB": [0, 0, 0, 0, 0, 0], "its_dips_relaxed": [{"minimum_eV": 2.36, "height_A": -0.1, "nearest_neighbours_A": {"S": [2.44, 2.48, 2.5, 2.57], "Zr": [2.65, 2.66, 2.97, 3.13]}}]}, {"minimum_eV": 2.33, "height_A": 0.0, "nearest_neighbours_A": {"S": [2.53, 2.53, 2.6, 2.6], "Zr": [2.62, 2.62, 3.12, 3.12]}}, {"hop": "climbed", "top_eV": 2.56, "images_height_A": [0.0, -0.09, -0.24, -0.57, -0.61, -1.1, -1.12], "images_eV": [2.33, 2.53, 2.56, 2.26, 1.54, 0.66, 0.44], "images_cell_moment_muB": [0.0, 0.0, 0.0, 0.0, 0.0, 0.0, 0.0]}, {"minimum_eV": 0.44, "height_A": -1.12, "nearest_neighbours_A": {"S": [2.39, 2.39, 2.48, 2.56], "Zr": [2.68, 2.95, 2.95]}}, {"hop": "not climbed, as it looked far lower than the highest"}, {"minimum_eV": 0.65, "height_A": -1.3, "nearest_neighbours_A": {"S": [2.33, 2.33, 2.33, 2.52], "Zr": [2.86, 2.87, 2.87]}}, {"hop": "not climbed, as it looked far lower than the highest"}, {"minimum_eV": 0.0, "height_A": -2.19, "nearest_neighbours_A": {"S": [2.31, 2.31, 2.31], "Zr": [2.95, 2.95, 2.95]}}], "higher_paths_tops_eV": [2.63, 2.73, 2.93]}, "structures": {"about": "Cartesian positions in Å, from r²SCAN+rVV10, of the guest and of 24 of the sheet's atoms about its way.", "cell": [[14.714, 0.0, 0.0], [-7.357, 12.742, 0.0], [0.0, 0.0, 17.0]], "empty": ["Zr -0.92 1.59 0.00", "S 0.92 0.53 1.44", "S -0.92 -0.53 -1.44", "Zr -2.76 4.78 0.00", "S -0.92 3.72 1.44", "S -2.76 2.65 -1.44", "Zr 0.92 -1.59 0.00", "S 2.76 -2.65 1.44", "S 0.92 -3.72 -1.44", "Zr 2.76 1.59 0.00", "S 4.60 0.53 1.44", "S 2.76 -0.53 -1.44", "Zr 0.92 4.78 0.00", "S 2.76 3.72 1.44", "S 0.92 2.65 -1.44", "S -4.60 -2.65 1.44", "Zr -4.60 1.59 0.00", "S -2.76 0.53 1.44", "S -4.60 -0.53 -1.44", "S -4.60 3.72 1.44", "Zr -0.92 -4.78 0.00", "Zr -2.76 -1.59 0.00", "S -0.92 -2.65 1.44", "S -2.76 -3.72 -1.44"], "landing_from_above": ["Mo -0.92 -0.53 2.14", "Zr -0.92 1.51 0.01", "S 1.01 0.58 1.52", "S -0.92 -0.53 -1.57", "Zr -2.75 4.76 0.00", "S -0.92 3.67 1.45", "S -2.74 2.66 -1.45", "Zr 0.85 -1.55 0.01", "S 2.72 -2.63 1.45", "S 0.93 -3.70 -1.45", "Zr 2.78 1.61 -0.10", "S 4.58 0.54 1.43", "S 2.75 -0.55 -1.45", "Zr 0.91 4.76 0.00", "S 2.76 3.70 1.43", "S 0.90 2.66 -1.45", "S -4.56 -2.63 1.44", "Zr -4.62 1.61 -0.10", "S -2.85 0.58 1.52", "S -4.59 -0.55 -1.45", "S -4.60 3.70 1.43", "Zr -0.92 -4.81 -0.10", "Zr -2.68 -1.55 0.01", "S -0.92 -2.76 1.52", "S -2.77 -3.70 -1.45"], "top_of_the_path": ["Mo -1.82 -0.15 0.24", "Zr -0.62 1.99 1.15", "S 1.14 0.31 1.71", "S -0.97 -0.77 -1.95", "Zr -2.74 4.75 0.19", "S -0.86 4.28 1.95", "S -2.31 2.25 -0.82", "Zr 0.85 -1.46 -0.30", "S 2.64 -2.66 1.28", "S 0.92 -3.71 -1.59", "Zr 2.84 1.63 0.29", "S 4.70 0.43 1.55", "S 2.78 -0.32 -1.43", "Zr 1.00 4.87 0.16", "S 2.83 3.80 1.66", "S 0.82 2.60 -0.91", "S -4.49 -2.59 0.91", "Zr -4.48 1.38 0.22", "S -2.76 0.89 2.14", "S -4.97 -0.32 -1.79", "S -4.60 3.68 1.55", "Zr -0.94 -4.77 -0.19", "Zr -3.15 -1.83 -1.15", "S -1.22 -2.40 0.98", "S -2.76 -4.17 -1.94"]}, "notes_on_the_results": {"doubts": ["The finer k-mesh moved r²SCAN+rVV10's binding energy from 3.92 to 3.56 eV, so it probably depends on the cell's size too."]}, "run_times": ["relaxation with r²SCAN+rVV10 in our DFT code (3 atoms): 7 s on 8 vCPUs (AMD EPYC).", "starting structures, relaxed by the learned potential PET-MAD-S 1.6 (48 atoms): 31 s on 4 vCPUs (AMD EPYC).", "r²SCAN+rVV10 relaxations in our DFT code, with searches for lower electronic states, 19 runs (48 to 49 atoms): 28 to 324 s each on 16 vCPUs (AMD EPYC).", "a search for resting places and paths, by the learned potential PET-MAD-S 1.6 (49 atoms): 835 s on 8 vCPUs (Intel Xeon).", "r²SCAN+rVV10 climbing elastic band in our DFT code, with a search for lower electronic states at its top, 9 runs (49 atoms): 284 to 1,129 s each on 16 vCPUs (AMD EPYC).", "single points in our DFT code, with searches for lower electronic states, by r²SCAN+rVV10, rev-vdW-DF2, RPBE, 4 runs (1 to 49 atoms): 29 to 362 s each on 16 vCPUs (AMD EPYC).", "HSE06+rVV10 single point in our DFT code, started from r²SCAN+rVV10's, with searches for lower electronic states, 4 runs (1 to 49 atoms): 16 to 28 s each on one H200.", "single points in our DFT code, with searches for lower electronic states, by r²SCAN+rVV10 (48 atoms): 34 s on 16 vCPUs (AMD EPYC).", "r²SCAN+rVV10 relaxation of the solid metal in our DFT code (1 atoms): 9 s on 8 vCPUs (AMD EPYC)."]}